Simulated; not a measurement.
{"formula": "LuTaO4", "space_group": "P2/c", "property": "Seebeck coefficient against doping and temperature", "of": {"carriers": "electrons"}, "method": {"name": "Boltzmann equation at a constant relaxation time, on r²SCAN's bands with spin–orbit coupling", "program": "The DFT code and BoltzTraP2 26.3.1", "known_error": "In our only tests with gaps over 1 eV in r²SCAN, on three oxides and TiCoSb, whose gaps reach 2.2 eV, it fell short of all 14 measured coefficients, typically by a third."}, "notes": ["BoltzTraP2 interpolated the bands from 200 k-points that symmetry leaves distinct, and misses further points near the edges by about 2 meV.", "Each mass is that of one parabolic band with as many electrons and the same conductivity or Seebeck coefficient.", "The values without an axis are for grains of all orientations side by side. In so low a symmetry the axes are the conductivity's principal ones, which are found anew at each doping and temperature.", "While one sign of carrier conducts, the coefficient depends on how the relaxation time changes with energy, and not on its length. The second set of values has scattering in proportion to the density of states, which in doped crystals missed measurements by more, nearly always falling short, and sometimes had the wrong sign.", "Doping only moves the Fermi level in the static crystal's bands, which is crude at 10²¹ per cm³. Phonon drag and polarons are left out, and whether the crystal can be so doped or so heated isn't calculated.", "The remaining notes are on the crystal's structure and ground state.", "In a wide-gap oxide of Ti, V, Nb, Ta, Mo or W, the gap in r²SCAN is typically 0 to 15% below the measured edge of absorption, by our tests.", "With spin–orbit coupling a gap in r²SCAN is usually too narrow, so it needn't be nearer the real one than the gap without."], "caution": "Some of these results are doubtful; see the notes after them.", "structure": {"cell": {"a": 5.054, "b": 5.428, "c": 5.232, "beta": 96.04}, "sites": [["Lu", "2e", 0, 0.2309, 0.25], ["Ta", "2f", 0.5, 0.6967, 0.25], ["O", "4g", 0.2476, 0.0833, 0.595], ["O", "4g", 0.267, 0.4326, -0.0008]], "relaxed_in": "r²SCAN", "starting_structure": "a calculated one from the Materials Project"}, "values": {"net_doping_per_cm3": [1e+18, 1e+19, 1e+20, 1e+21], "seebeck_coefficient_microvolt_per_K": {"300 K": [-662, -464, -269, -100], "600 K": [-750, -552, -355, -168], "900 K": [-798, -599, -401, -208]}, "seebeck_coefficient_with_scattering_by_density_of_states_microvolt_per_K": {"300 K": [-604, -406, -214, -48], "600 K": [-689, -491, -294, -107], "900 K": [-741, -543, -345, -153]}, "seebeck_coefficient_by_axis_microvolt_per_K": {"best conducting": {"300 K": [-662, -464, -269, -103], "600 K": [-751, -553, -356, -168], "900 K": [-796, -598, -400, -206]}, "second": {"300 K": [-667, -469, -274, -101], "600 K": [-760, -562, -365, -181], "900 K": [-812, -614, -416, -223]}, "third": {"300 K": [-656, -458, -263, -93], "600 K": [-737, -538, -341, -152], "900 K": [-781, -582, -385, -190]}}, "conductivity_over_relaxation_time_1e18_per_ohm_m_s": {"300 K": [0.012, 0.12, 1.2, 10], "600 K": [0.0094, 0.094, 0.93, 8.2], "900 K": [0.0071, 0.071, 0.7, 6.4]}, "conductivity_over_relaxation_time_by_axis_1e18_per_ohm_m_s": {"best conducting": {"300 K": [0.02, 0.2, 1.9, 17], "600 K": [0.015, 0.15, 1.5, 13], "900 K": [0.012, 0.12, 1.1, 10]}, "second": {"300 K": [0.0088, 0.088, 0.87, 7.8], "600 K": [0.0071, 0.071, 0.71, 6.4], "900 K": [0.0057, 0.057, 0.57, 5.3]}, "third": {"300 K": [0.0079, 0.079, 0.78, 6.5], "600 K": [0.0057, 0.057, 0.56, 4.7], "900 K": [0.004, 0.04, 0.39, 3.4]}}, "fermi_level_above_the_conduction_band_bottom_eV": {"300 K": [-0.13, -0.08, -0.01, 0.08], "600 K": [-0.33, -0.21, -0.09, 0.05], "900 K": [-0.56, -0.38, -0.2, -0.01]}, "conductivity_mass_in_electron_masses": {"300 K": [2.3, 2.3, 2.3, 2.7], "600 K": [3.0, 3.0, 3.0, 3.4], "900 K": [4.0, 4.0, 4.0, 4.4]}, "seebeck_mass_in_electron_masses": {"300 K": [3.7, 3.7, 3.7, 3.6], "600 K": [3.7, 3.7, 3.7, 3.6], "900 K": [3.5, 3.5, 3.5, 3.4]}, "highest_power_factor_over_relaxation_time_1e10_W_per_m_K2_s": {"300 K": 12, "600 K": 23, "900 K": 27}, "doping_at_that_power_factor_per_cm3": {"300 K": 4e+20, "600 K": 1e+21, "900 K": 1e+21}, "seebeck_coefficient_at_that_power_factor_microvolt_per_K": {"300 K": -153, "600 K": -171, "900 K": -208}, "gap_of_these_bands_eV": 4.53}, "ground_state": {"method": "r²SCAN", "program": "dft", "energy_above_hull_meV_per_atom": 0, "magnetic_order": "none"}, "notes_on_the_results": {"notes": ["The bands have a gap of 4.53 eV, against a gap of 4.64 eV without spin–orbit coupling.", "Within 0.3 eV of their bottom, the conduction bands have minima at a point near k = (0.33, 0.5, 0.36) (2 valleys). Here k is in the reciprocal axes of the conventional cell. Valleys with a barrier of under 15 meV between them count as one.", "The highest power factor is sought among the dopings of 10¹⁷ to 10²¹ per cm³ that give the coefficient the carriers' own sign, and leave the Fermi level within 0.5 eV of the gap. At 900 K it is still rising at one of those limits."]}, "run_times": {"this_property": ["r²SCAN+SOC single point with band energies, 3 runs (12 atoms, 72 k-points): from 20 s (bands at 12 k-points) to 56 s (bands at 141 k-points) on 16 vCPUs (AMD EPYC), summing to 1.9 min.", "BoltzTraP2, band interpolation and Boltzmann transport (12 atoms, 19 bands, 200 irreducible k-points): 12 s on 4 vCPUs (AMD EPYC).", "BoltzTraP2, band interpolation and search for valleys (12 atoms, 19 bands, 200 irreducible k-points): 4 s on 4 vCPUs (AMD EPYC).", "Together these used 32 vCPU-minutes."]}}